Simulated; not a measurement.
{"formula": "Tl2CO3", "space_group": "C2/m", "property": "spin–orbit splittings at the band edges", "method": {"name": "r²SCAN with spin–orbit coupling", "program": "dft", "known_error": "In our tests on 11 semiconductors with no atom heavier than tellurium, r²SCAN's split-off energies were typically 5% under the measured ones (in Carrier and Wei, arXiv:cond-mat/0403409), while its gaps are usually too narrow, and its spin splittings have had only one test against measurement (Sakano et al., arXiv:1205.3005)."}, "notes": ["The bands, and so the gap, were made self-consistent with spin–orbit coupling, with no atom moved.", "The crystal has an inversion, which with time reversal keeps every level twofold, so no band's spins are split.", "Coordinates of k are in the reciprocal axes of the conventional cell.", "The remaining notes are on the crystal's structure and ground state.", "The gap in r²SCAN+rVV10 is typically 20 to 30% too narrow, by our tests.", "With spin–orbit coupling a gap in r²SCAN+rVV10 is usually too narrow, so it needn't be nearer the real one than the gap without."], "values": {"r²SCAN_gap_without_the_coupling_eV": 3.08, "r²SCAN_gap_with_the_coupling_eV": 2.95, "valence_top_at": "near k = (0.57, 0.35, −0.51)", "conduction_bottom_at": "near k = (1, 0.21, 0)", "valence_spin_splitting_meV": 0, "valence_spin_splitting_coefficient_α_eV_Å": 0, "conduction_spin_splitting_meV": 0, "conduction_spin_splitting_coefficient_α_eV_Å": 0}, "structure": {"cell": {"a": 12.233, "b": 5.34, "c": 7.462, "beta": 122.83}, "sites": [["Tl", "4i", 0.0825, 0, 0.3056], ["Tl", "4i", 0.3652, 0, 0.2401], ["C", "4i", 0.3386, 0, 0.8064], ["O", "4i", 0.3333, 0, 0.6302], ["O", "8j", 0.1582, 0.2906, 0.103]], "relaxed_in": "r²SCAN+rVV10", "starting_structure": "a calculated one from the Materials Project"}, "ground_state": {"method": "r²SCAN+rVV10", "program": "dft", "energy_above_hull_meV_per_atom": 0, "magnetic_order": "none"}, "notes_on_the_results": {"notes": ["Without the coupling, neither edge is a threefold level that lies clear of the other bands, so no split-off energy is given."]}, "run_times": {"this_property": ["r²SCAN single point, 2 runs (12 atoms): 6 s (45 k-points) and 13 s (192 k-points) on 4 vCPUs (AMD EPYC).", "r²SCAN single point with band energies, 3 runs (12 atoms, 45 k-points): from 10 s (bands at 38 k-points) to 19 s (bands at 79 k-points) on 4 vCPUs (AMD EPYC), summing to 39 s.", "r²SCAN+SOC single point with band energies (12 atoms, 45 k-points, with a search for the band edges over many further k-points): 10 s on 16 vCPUs (AMD EPYC).", "Together these used 6.5 vCPU-minutes."]}}